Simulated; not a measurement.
{"film": "densified amorphous SiO₂", "gas": "H₂", "bond": "Si–O", "reaction": "Si–O + H₂ → Si–H + H–O", "method": "Plane-wave PAW DFT in VASP 6.6.1, at Γ, in fixed periodic cells with one molecule and no spin. The learned potential PET-MAD, with D3(BJ), proposed paths from each bond's roomiest sides, chose the bonds that DFT repeats, and chose the optimiser's steps. r²SCAN+rVV10 converged every minimum and saddle on its own forces at 400 eV, and relaxed down both sides of each saddle. Vibrations, and the energies that an outcome or a doubt quotes, are also at those settings. The other energies are single points at those structures, at 600 eV and with harder PAW datasets for most non-metals, in r²SCAN+rVV10, r²SCAN, rev-vdW-DF2 and PBE0-D3(BJ), of which the last three may prefer other structures. The top and the products were also tried as a triplet and with opposed spins, in r²SCAN+rVV10.", "cells": "The film is modelled by 5 periodic cells, with no surface, which were chosen from 12 for a low energy and a wide gap. Each was built from chosen groups, with no dangling bond, by Wooten, Winer and Weaire's bond switching on our own rough springs, at a chosen 2.7 g/cm³, so its chemistry is assumed, and a deposited film has more defects. The learned potential PET-MAD-S 1.6 then relaxed each, with or without a brief anneal, and kept whichever of 40 or more local disturbances lowered it, and r²SCAN+rVV10 relaxed it to zero stress. This record uses 3 of them, with their atoms relaxed again in VASP.", "atoms_in_a_cell": {"Si": 40, "O": 80}, "check_against_measurements": "These reactions missed our check against the literature, which is thin, and covers only H₂O and H₂ at Si–O, Ge–O, Si–Si and Si–N. With zero-point energies, r²SCAN+rVV10's lowest energies of reaction were 0.5 to 1.6 eV under four measured enthalpies, in silica, a sodium silicate and amorphous silicon, with one sign right. That mean error of 1.1 eV, or 530% of their size, misses both our first mark of 35% and the looser 0.3 eV that replaced it. Looking afterwards, we found each measured value between our lowest and typical ones, so these quickly made cells' most strained bonds are probably weaker than those that such measurements see. Only two of three measured orders were right, as H₂ came out harder to free from silicon than from its nitride. Two barriers met their mark of 25% on average, which says little: H₂'s release from silicon was 36% too high, and SiO₂'s typical barrier for H₂O matched a value that a model only extrapolates from the growth of cracks.", "known_errors": "In 14 such reactions of small molecules, all four functionals put the top too low against CCSD(T), by 0.16 to 0.23 eV on average (12 to 18%). So their agreement doesn't bound the error, and a rate may be 10³ to 10⁴ times too high at 25 °C, though tunnelling would raise the true one. Their energies of reaction were 0.03 to 0.05 eV off (4 to 8%). At 26 bonds in films, none of them a sulphide or selenide, our second DFT code agreed in r²SCAN+rVV10 to about 0.01 eV (1 to 2%). So did a 2×2×2 mesh, but for In₂O₃ and silicon's Si–Si, where it was 0.05 to 0.08 eV higher (3 to 13%). The search can miss the molecule's lowest pose near a bond, which leaves a barrier too low. The rest is by the learned potential. In a cell twice as wide, tops moved by 0.05 eV on average (3%) and products by 0.08 eV (13%), mostly down. The choice of random bonds leaves a typical value unsure by about 0.2 eV (11% of a top, and 27% of an energy of reaction), and a lowest value depends on these cells' few most strained bonds. In eight cases of silicon's compounds with no metal, a search with twice the effort moved no lowest or median top or energy of reaction by over 0.07 eV (7% of their mean size).", "definitions": "The molecule H–Y splits across one of the film's bonds M–X, to give M–Y and X–H. Here M is Si, X is O, and Y is the molecule's other H. Energies over the free gas include the strain of making room in a cell of fixed volume, which a surface would spare, and which can outweigh the bonds' own energies in a dense film or for a large molecule. The molecule reacts alone, inside the film. A second molecule, a surface, a charge or a radical can lower the barrier greatly. Other reactions, as where H goes to an atom that isn't bonded to M, weren't searched, and may be easier or end lower. These products too may lie lower once they have moved further apart. The top is the path's highest saddle, and the barrier counts from the lowest minimum found before it, which is usually the intact molecule near the bond or bound to M. Its way through the film to that minimum isn't included, and may be the slower step. The potential also proposed other forms of the molecule and of the products near the path's two ends, and the ways between those and the path weren't followed. The energy of reaction is that of the products' lowest form found. Where the film relaxed lower once the gas was taken away, energies count from that. Rates are for one bond, by harmonic transition-state theory, with no tunnelling or back reaction. Only the molecule, M, X and X's own H vibrate, none more softly than 60 cm⁻¹. A prefactor goes with the barrier as given, and so holds the zero-point term. The rate at 1 bar is the rate once there times the chance that a molecule is there, in equilibrium with an ideal gas, and free energies have each gas at 1 bar. The film needn't last at these temperatures.", "search": "The cells have 480 such bonds. The potential searched 24 at random, and 24 more whose tops or products were their cell's lowest in a quicker look at the rest. At the random ones it found a saddle at 24. Those counts aren't DFT's.", "summary_eV": {"the lowest top over the free gas": {"r²SCAN+rVV10": 1.73, "r²SCAN": 1.82, "rev-vdW-DF2": 1.8, "PBE0-D3(BJ)": 1.65}, "the barrier at the bond with the lowest top": {"r²SCAN+rVV10": 1.68, "r²SCAN": 1.66, "rev-vdW-DF2": 1.71, "PBE0-D3(BJ)": 1.61}, "the lowest energy of reaction": {"r²SCAN+rVV10": 0.28, "r²SCAN": 0.4, "rev-vdW-DF2": 0.28, "PBE0-D3(BJ)": 0.24}, "a typical top over the free gas": {"r²SCAN+rVV10": 2.72, "r²SCAN": 2.84, "rev-vdW-DF2": 2.67, "PBE0-D3(BJ)": 2.68, "note": "It's over 3 bonds. A doubt at one of them: The path's stretches weren't all joined by saddles' own descents, so it may have a further hump."}, "a typical barrier": {"r²SCAN+rVV10": 2.59, "r²SCAN": 2.6, "rev-vdW-DF2": 2.49, "PBE0-D3(BJ)": 2.54, "note": "It's over 3 bonds. A doubt at one of them: The path's stretches weren't all joined by saddles' own descents, so it may have a further hump."}, "a typical energy of reaction": {"r²SCAN+rVV10": 1.86, "r²SCAN": 1.98, "rev-vdW-DF2": 1.8, "PBE0-D3(BJ)": 1.78, "note": "It's over 3 bonds."}}, "methods_agree_on": {"the sign of the lowest energy of reaction": true, "the sign of a typical energy of reaction": true, "the order of the bonds' tops": true, "the order of their energies of reaction": false}, "bonds": [{"cell": 1, "atoms_M_and_X": [30, 107], "chosen_for": "a low top", "outcome": "The path has one saddle.", "over_the_free_gas_and_the_bare_film_eV": {"before the top": {"r²SCAN+rVV10": 0.04, "r²SCAN": 0.16, "rev-vdW-DF2": 0.09, "PBE0-D3(BJ)": 0.04}, "top": {"r²SCAN+rVV10": 1.73, "r²SCAN": 1.82, "rev-vdW-DF2": 1.8, "PBE0-D3(BJ)": 1.65}, "products": {"r²SCAN+rVV10": 0.29, "r²SCAN": 0.38, "rev-vdW-DF2": 0.45, "PBE0-D3(BJ)": 0.13}}, "barrier_eV": {"r²SCAN+rVV10": 1.68, "r²SCAN": 1.66, "rev-vdW-DF2": 1.71, "PBE0-D3(BJ)": 1.61}, "r²SCAN+rVV10": {"zero-point_energies_to_add_eV": {"before the top": 0.08, "top": 0.1, "products": 0.25}, "top's_imaginary_wavenumber_with_the_rest_of_the_film_held_per_cm": 1127, "bare_film": {"M's_neighbours_Å": "O 1.61, O 1.62, O 1.63, O 1.65", "X's_neighbours_Å": "Si 1.64, Si 1.65", "angles_at_X_from_M_degrees": [123], "distances_Å": {"M–X": 1.65}, "Bader_charges": {"M": 3.26, "X": -1.62}, "gap_at_Γ_eV": {"r²SCAN+rVV10": 6.28, "PBE0-D3(BJ)": 8.34}}, "before the top": {"distances_Å": {"M–X": 1.65, "M–Y": 3.54, "Y–H": 0.74, "X–H": 3.13}, "Bader_charges": {"M": 3.26, "X": -1.62, "Y": -0.02, "H": 0.02}, "Y's_neighbours_Å": "H 0.74", "gap_at_Γ_eV": {"r²SCAN+rVV10": 6.33, "PBE0-D3(BJ)": 8.39}}, "top": {"distances_Å": {"M–X": 1.88, "M–Y": 1.66, "Y–H": 1.0, "X–H": 1.24}, "Bader_charges": {"M": 3.22, "X": -1.54, "Y": -0.52, "H": 0.48}, "gap_at_Γ_eV": {"r²SCAN+rVV10": 6.13, "PBE0-D3(BJ)": 8.15}}, "products": {"distances_Å": {"M–X": 2.61, "M–Y": 1.46, "Y–H": 2.5, "X–H": 0.97}, "Bader_charges": {"M": 3.13, "X": -1.46, "Y": -0.66, "H": 0.66}, "Y's_neighbours_Å": "Si 1.46", "gap_at_Γ_eV": {"r²SCAN+rVV10": 6.17, "PBE0-D3(BJ)": 8.15}}, "atoms_about_M_at_the_top_Å": "Si(M) 0.00 0.00 0.00; O 1.02 1.25 0.04; O 0.52 -1.52 -0.32; O -0.71 0.33 -1.45; H(Y) -1.51 0.15 0.68; H(H) -1.00 -0.10 1.50; O(X) 0.17 -0.33 1.85; Si 1.43 -0.88 2.70; O -2.50 -1.54 -1.47; O 2.73 -0.74 1.72; O 0.23 2.08 3.49; O 1.25 -2.41 3.14; O -2.95 0.52 2.99; O 1.71 0.03 4.01", "rates": {"25 °C": {"log10_prefactor_per_s": 11.4, "log10_rate_once_there_per_s": -17.0, "log10_rate_at_1_bar_per_s": -23.2, "its_range_over_the_methods": [-24.8, -21.9], "free_energy_of_reaction_eV": 0.83}, "400 °C": {"log10_prefactor_per_s": 11.2, "log10_rate_once_there_per_s": -1.4, "log10_rate_at_1_bar_per_s": -6.5, "its_range_over_the_methods": [-7.2, -5.9], "free_energy_of_reaction_eV": 1.28}, "900 °C": {"log10_prefactor_per_s": 11.0, "log10_rate_once_there_per_s": 3.8, "log10_rate_at_1_bar_per_s": -0.8, "its_range_over_the_methods": [-1.2, -0.5], "free_energy_of_reaction_eV": 1.89}}}}, {"cell": 1, "atoms_M_and_X": [37, 76], "chosen_for": "being typical", "outcome": "The path has one saddle. The products' lowest form is 0.12 eV under the path's own end.", "over_the_free_gas_and_the_bare_film_eV": {"before the top": {"r²SCAN+rVV10": 0.04, "r²SCAN": 0.15, "rev-vdW-DF2": 0.08, "PBE0-D3(BJ)": 0.03}, "top": {"r²SCAN+rVV10": 2.78, "r²SCAN": 2.9, "rev-vdW-DF2": 2.72, "PBE0-D3(BJ)": 2.72}, "products": {"r²SCAN+rVV10": 1.74, "r²SCAN": 1.86, "rev-vdW-DF2": 1.7, "PBE0-D3(BJ)": 1.67}}, "barrier_eV": {"r²SCAN+rVV10": 2.74, "r²SCAN": 2.75, "rev-vdW-DF2": 2.63, "PBE0-D3(BJ)": 2.69}, "r²SCAN+rVV10": {"zero-point_energies_to_add_eV": {"before the top": 0.08, "top": 0.15, "products": 0.26}, "top's_imaginary_wavenumber_with_the_rest_of_the_film_held_per_cm": 676, "bare_film": {"M's_neighbours_Å": "O 1.61, O 1.62, O 1.63, O 1.63", "X's_neighbours_Å": "Si 1.61, Si 1.61", "angles_at_X_from_M_degrees": [142], "distances_Å": {"M–X": 1.61}, "Bader_charges": {"M": 3.26, "X": -1.63}, "gap_at_Γ_eV": {"r²SCAN+rVV10": 6.28, "PBE0-D3(BJ)": 8.34}}, "before the top": {"distances_Å": {"M–X": 1.61, "M–Y": 3.2, "Y–H": 0.74, "X–H": 3.59}, "Bader_charges": {"M": 3.27, "X": -1.63, "Y": 0.02, "H": -0.02}, "Y's_neighbours_Å": "H 0.74", "gap_at_Γ_eV": {"r²SCAN+rVV10": 6.33, "PBE0-D3(BJ)": 8.39}}, "top": {"distances_Å": {"M–X": 1.85, "M–Y": 1.63, "Y–H": 1.23, "X–H": 1.08}, "Bader_charges": {"M": 3.2, "X": -1.52, "Y": -0.61, "H": 0.57}, "gap_at_Γ_eV": {"r²SCAN+rVV10": 5.38, "PBE0-D3(BJ)": 7.21}}, "products": {"distances_Å": {"M–X": 2.88, "M–Y": 1.45, "Y–H": 2.56, "X–H": 0.97}, "Bader_charges": {"M": 3.12, "X": -1.47, "Y": -0.65, "H": 0.66}, "Y's_neighbours_Å": "Si 1.45", "gap_at_Γ_eV": {"r²SCAN+rVV10": 6.14, "PBE0-D3(BJ)": 8.14}}, "atoms_about_M_at_the_top_Å": "Si(M) 0.00 0.00 0.00; H(Y) 0.77 -0.53 -1.33; O 0.23 -1.48 0.67; O -1.32 0.25 -0.94; O -0.41 0.83 1.43; O(X) 1.36 1.21 -0.32; H(H) 1.38 0.53 -1.15; Si -0.21 -2.10 2.09; O -1.00 3.05 -0.36; Si 2.90 1.58 0.19; O 3.37 0.35 1.10; O 0.66 2.73 -2.48; O 2.88 2.92 1.05; O 3.77 1.64 -1.17; O 2.29 -1.49 -3.40", "rates": {"25 °C": {"log10_prefactor_per_s": 10.4, "log10_rate_once_there_per_s": -36.0, "log10_rate_at_1_bar_per_s": -42.0, "its_range_over_the_methods": [-44.0, -41.0], "free_energy_of_reaction_eV": 2.3}, "400 °C": {"log10_prefactor_per_s": 10.5, "log10_rate_once_there_per_s": -10.1, "log10_rate_at_1_bar_per_s": -15.1, "its_range_over_the_methods": [-15.9, -14.6], "free_energy_of_reaction_eV": 2.78}, "900 °C": {"log10_prefactor_per_s": 10.3, "log10_rate_once_there_per_s": -1.4, "log10_rate_at_1_bar_per_s": -5.9, "its_range_over_the_methods": [-6.4, -5.6], "free_energy_of_reaction_eV": 3.42}}}}, {"cell": 3, "atoms_M_and_X": [2, 98], "chosen_for": "a low top", "outcome": "The path has one saddle.", "over_the_free_gas_and_the_bare_film_eV": {"before the top": {"r²SCAN+rVV10": 0.33, "r²SCAN": 0.45, "rev-vdW-DF2": 0.37, "PBE0-D3(BJ)": 0.34}, "top": {"r²SCAN+rVV10": 1.78, "r²SCAN": 1.9, "rev-vdW-DF2": 1.77, "PBE0-D3(BJ)": 1.76}, "products": {"r²SCAN+rVV10": 0.3, "r²SCAN": 0.41, "rev-vdW-DF2": 0.3, "PBE0-D3(BJ)": 0.23}}, "barrier_eV": {"r²SCAN+rVV10": 1.45, "r²SCAN": 1.45, "rev-vdW-DF2": 1.4, "PBE0-D3(BJ)": 1.42}, "r²SCAN+rVV10": {"zero-point_energies_to_add_eV": {"before the top": 0.14, "top": 0.12, "products": 0.27}, "top's_imaginary_wavenumber_with_the_rest_of_the_film_held_per_cm": 1168, "bare_film": {"M's_neighbours_Å": "O 1.60, O 1.62, O 1.63, O 1.65", "X's_neighbours_Å": "Si 1.65, Si 1.65", "angles_at_X_from_M_degrees": [124], "distances_Å": {"M–X": 1.65}, "Bader_charges": {"M": 3.25, "X": -1.63}, "gap_at_Γ_eV": {"r²SCAN+rVV10": 6.13, "PBE0-D3(BJ)": 8.19}}, "before the top": {"distances_Å": {"M–X": 1.66, "M–Y": 2.81, "Y–H": 0.74, "X–H": 2.28}, "Bader_charges": {"M": 3.25, "X": -1.63, "Y": 0.01, "H": 0.0}, "Y's_neighbours_Å": "H 0.74", "gap_at_Γ_eV": {"r²SCAN+rVV10": 6.2, "PBE0-D3(BJ)": 8.25}}, "top": {"distances_Å": {"M–X": 1.9, "M–Y": 1.63, "Y–H": 1.07, "X–H": 1.17}, "Bader_charges": {"M": 3.2, "X": -1.54, "Y": -0.55, "H": 0.52}, "gap_at_Γ_eV": {"r²SCAN+rVV10": 5.86, "PBE0-D3(BJ)": 7.77}}, "products": {"distances_Å": {"M–X": 2.92, "M–Y": 1.45, "Y–H": 2.54, "X–H": 0.97}, "Bader_charges": {"M": 3.12, "X": -1.49, "Y": -0.65, "H": 0.67}, "Y's_neighbours_Å": "Si 1.45", "gap_at_Γ_eV": {"r²SCAN+rVV10": 5.9, "PBE0-D3(BJ)": 7.9}}, "atoms_about_M_at_the_top_Å": "Si(M) 0.00 0.00 0.00; O -0.37 0.01 1.58; H(Y) -1.54 0.42 -0.35; O 0.67 1.32 -0.71; O 1.32 -0.99 0.17; H(H) -1.43 -0.35 -1.09; O(X) -0.59 -1.07 -1.46; Si 2.39 -1.31 -1.00; Si 1.71 1.30 -1.97; O -1.98 -2.09 1.01; Si -0.01 -2.57 -1.89; O 1.61 -2.35 -1.99; O 0.97 0.73 -3.29; O -1.63 2.86 -1.20; O -3.19 0.30 1.45; O -0.44 -3.57 -0.69; Si -3.36 -1.29 1.29; O -2.61 0.97 -2.92; O -3.48 -1.48 -2.48; O -0.61 -3.14 -3.27", "rates": {"25 °C": {"log10_prefactor_per_s": 12.8, "log10_rate_once_there_per_s": -11.8, "log10_rate_at_1_bar_per_s": -24.6, "its_range_over_the_methods": [-26.5, -24.2], "free_energy_of_reaction_eV": 0.86}, "400 °C": {"log10_prefactor_per_s": 12.5, "log10_rate_once_there_per_s": 1.6, "log10_rate_at_1_bar_per_s": -7.3, "its_range_over_the_methods": [-8.1, -7.1], "free_energy_of_reaction_eV": 1.34}, "900 °C": {"log10_prefactor_per_s": 12.3, "log10_rate_once_there_per_s": 6.0, "log10_rate_at_1_bar_per_s": -1.3, "its_range_over_the_methods": [-1.8, -1.2], "free_energy_of_reaction_eV": 1.99}}}}, {"cell": 3, "atoms_M_and_X": [3, 86], "chosen_for": "being typical", "outcome": "The path has one saddle.", "over_the_free_gas_and_the_bare_film_eV": {"before the top": {"r²SCAN+rVV10": 0.4, "r²SCAN": 0.51, "rev-vdW-DF2": 0.44, "PBE0-D3(BJ)": 0.41}, "top": {"r²SCAN+rVV10": 2.73, "r²SCAN": 2.85, "rev-vdW-DF2": 2.68, "PBE0-D3(BJ)": 2.7}, "products": {"r²SCAN+rVV10": 2.05, "r²SCAN": 2.17, "rev-vdW-DF2": 1.97, "PBE0-D3(BJ)": 1.97}}, "barrier_eV": {"r²SCAN+rVV10": 2.34, "r²SCAN": 2.34, "rev-vdW-DF2": 2.24, "PBE0-D3(BJ)": 2.29}, "r²SCAN+rVV10": {"zero-point_energies_to_add_eV": {"before the top": 0.14, "top": 0.14, "products": 0.25}, "top's_imaginary_wavenumber_with_the_rest_of_the_film_held_per_cm": 930, "bare_film": {"M's_neighbours_Å": "O 1.60, O 1.62, O 1.62, O 1.63", "X's_neighbours_Å": "Si 1.62, Si 1.62", "angles_at_X_from_M_degrees": [137], "distances_Å": {"M–X": 1.62}, "Bader_charges": {"M": 3.27, "X": -1.63}, "gap_at_Γ_eV": {"r²SCAN+rVV10": 6.13, "PBE0-D3(BJ)": 8.19}}, "before the top": {"distances_Å": {"M–X": 1.62, "M–Y": 2.84, "Y–H": 0.74, "X–H": 2.54}, "Bader_charges": {"M": 3.27, "X": -1.63, "Y": 0.03, "H": -0.02}, "Y's_neighbours_Å": "H 0.74", "gap_at_Γ_eV": {"r²SCAN+rVV10": 6.17, "PBE0-D3(BJ)": 8.23}}, "top": {"distances_Å": {"M–X": 1.8, "M–Y": 1.62, "Y–H": 1.23, "X–H": 1.08}, "Bader_charges": {"M": 3.22, "X": -1.55, "Y": -0.61, "H": 0.6}, "gap_at_Γ_eV": {"r²SCAN+rVV10": 5.11, "PBE0-D3(BJ)": 6.94}}, "products": {"distances_Å": {"M–X": 2.94, "M–Y": 1.44, "Y–H": 1.99, "X–H": 0.96}, "Bader_charges": {"M": 3.13, "X": -1.45, "Y": -0.65, "H": 0.64}, "Y's_neighbours_Å": "Si 1.44", "gap_at_Γ_eV": {"r²SCAN+rVV10": 5.91, "PBE0-D3(BJ)": 7.88}}, "atoms_about_M_at_the_top_Å": "Si(M) 0.00 0.00 0.00; H(Y) -0.34 -1.55 -0.35; O -1.13 0.02 1.18; O -0.48 0.41 -1.52; O 0.80 1.40 0.52; O(X) 1.53 -0.93 0.23; H(H) 0.85 -1.70 -0.10; Si -2.69 -0.34 1.22; Si 3.18 -0.77 0.36; O -3.05 -1.45 0.10; O -0.63 -3.18 1.69; O 3.64 0.56 -0.43; O 3.54 -0.67 1.92; O 0.57 -3.06 -2.70; O 3.71 -2.11 -0.34; O -0.49 -4.36 -0.50", "rates": {"25 °C": {"log10_prefactor_per_s": 12.2, "log10_rate_once_there_per_s": -27.3, "log10_rate_at_1_bar_per_s": -41.0, "its_range_over_the_methods": [-43.0, -40.1], "free_energy_of_reaction_eV": 2.6}, "400 °C": {"log10_prefactor_per_s": 12.0, "log10_rate_once_there_per_s": -5.5, "log10_rate_at_1_bar_per_s": -14.5, "its_range_over_the_methods": [-15.4, -14.1], "free_energy_of_reaction_eV": 3.05}, "900 °C": {"log10_prefactor_per_s": 11.8, "log10_rate_once_there_per_s": 1.8, "log10_rate_at_1_bar_per_s": -5.5, "its_range_over_the_methods": [-6.0, -5.3], "free_energy_of_reaction_eV": 3.66}}}}, {"cell": 3, "atoms_M_and_X": [12, 98], "chosen_for": "low products", "outcome": "The path has one saddle.", "over_the_free_gas_and_the_bare_film_eV": {"before the top": {"r²SCAN+rVV10": 0.18, "r²SCAN": 0.3, "rev-vdW-DF2": 0.24, "PBE0-D3(BJ)": 0.19}, "top": {"r²SCAN+rVV10": 2.15, "r²SCAN": 2.26, "rev-vdW-DF2": 2.12, "PBE0-D3(BJ)": 2.15}, "products": {"r²SCAN+rVV10": 0.28, "r²SCAN": 0.4, "rev-vdW-DF2": 0.28, "PBE0-D3(BJ)": 0.24}}, "barrier_eV": {"r²SCAN+rVV10": 1.97, "r²SCAN": 1.97, "rev-vdW-DF2": 1.88, "PBE0-D3(BJ)": 1.95}, "r²SCAN+rVV10": {"zero-point_energies_to_add_eV": {"before the top": 0.13, "top": 0.13, "products": 0.27}, "top's_imaginary_wavenumber_with_the_rest_of_the_film_held_per_cm": 1041, "bare_film": {"M's_neighbours_Å": "O 1.62, O 1.62, O 1.65, O 1.65", "X's_neighbours_Å": "Si 1.65, Si 1.65", "angles_at_X_from_M_degrees": [124], "distances_Å": {"M–X": 1.65}, "Bader_charges": {"M": 3.25, "X": -1.63}, "gap_at_Γ_eV": {"r²SCAN+rVV10": 6.13, "PBE0-D3(BJ)": 8.19}}, "before the top": {"distances_Å": {"M–X": 1.66, "M–Y": 3.8, "Y–H": 0.74, "X–H": 3.03}, "Bader_charges": {"M": 3.25, "X": -1.63, "Y": 0.0, "H": 0.0}, "Y's_neighbours_Å": "H 0.74", "gap_at_Γ_eV": {"r²SCAN+rVV10": 6.18, "PBE0-D3(BJ)": 8.24}}, "top": {"distances_Å": {"M–X": 1.96, "M–Y": 1.67, "Y–H": 0.97, "X–H": 1.24}, "Bader_charges": {"M": 3.2, "X": -1.53, "Y": -0.52, "H": 0.46}, "gap_at_Γ_eV": {"r²SCAN+rVV10": 5.82, "PBE0-D3(BJ)": 7.73}}, "products": {"distances_Å": {"M–X": 3.46, "M–Y": 1.45, "Y–H": 2.09, "X–H": 0.97}, "Bader_charges": {"M": 3.12, "X": -1.47, "Y": -0.66, "H": 0.66}, "Y's_neighbours_Å": "Si 1.45", "gap_at_Γ_eV": {"r²SCAN+rVV10": 5.93, "PBE0-D3(BJ)": 7.91}}, "atoms_about_M_at_the_top_Å": "Si(M) 0.00 0.00 0.00; O -0.39 -1.01 1.22; O 1.62 0.29 -0.01; O -0.32 -0.99 -1.29; H(Y) -0.68 1.16 -1.00; H(H) -0.74 1.65 -0.16; O(X) -0.58 1.54 1.06; Si 0.21 -0.74 -2.81; Si 2.60 1.12 1.00; O 1.00 0.68 -2.77; Si 0.37 2.36 2.12; O 1.69 1.45 2.30; O 1.14 3.01 -1.22; O -3.31 0.82 -0.54; O -1.85 0.24 3.16; Si 1.38 2.24 -2.64; O 0.88 3.71 1.34; O -2.44 3.29 -0.97; O -0.25 2.45 3.58", "rates": {"25 °C": {"log10_prefactor_per_s": 12.3, "log10_rate_once_there_per_s": -21.0, "log10_rate_at_1_bar_per_s": -30.9, "its_range_over_the_methods": [-32.8, -30.4], "free_energy_of_reaction_eV": 0.85}, "400 °C": {"log10_prefactor_per_s": 12.0, "log10_rate_once_there_per_s": -2.7, "log10_rate_at_1_bar_per_s": -10.1, "its_range_over_the_methods": [-10.9, -9.8], "free_energy_of_reaction_eV": 1.33}, "900 °C": {"log10_prefactor_per_s": 11.8, "log10_rate_once_there_per_s": 3.4, "log10_rate_at_1_bar_per_s": -3.0, "its_range_over_the_methods": [-3.5, -2.8], "free_energy_of_reaction_eV": 1.97}}}}, {"cell": 3, "atoms_M_and_X": [27, 103], "chosen_for": "being typical", "outcome": "The path has one saddle.", "over_the_free_gas_and_the_bare_film_eV": {"before the top": {"r²SCAN+rVV10": -0.03, "r²SCAN": 0.07, "rev-vdW-DF2": 0.02, "PBE0-D3(BJ)": -0.03}, "top": {"r²SCAN+rVV10": 2.65, "r²SCAN": 2.77, "rev-vdW-DF2": 2.62, "PBE0-D3(BJ)": 2.61}, "products": {"r²SCAN+rVV10": 1.77, "r²SCAN": 1.89, "rev-vdW-DF2": 1.73, "PBE0-D3(BJ)": 1.7}}, "barrier_eV": {"r²SCAN+rVV10": 2.69, "r²SCAN": 2.7, "rev-vdW-DF2": 2.6, "PBE0-D3(BJ)": 2.64}, "r²SCAN+rVV10": {"zero-point_energies_to_add_eV": {"before the top": 0.11, "top": 0.14, "products": 0.25}, "top's_imaginary_wavenumber_with_the_rest_of_the_film_held_per_cm": 1049, "bare_film": {"M's_neighbours_Å": "O 1.62, O 1.62, O 1.63, O 1.63", "X's_neighbours_Å": "Si 1.63, Si 1.63", "angles_at_X_from_M_degrees": [131], "distances_Å": {"M–X": 1.63}, "Bader_charges": {"M": 3.26, "X": -1.63}, "gap_at_Γ_eV": {"r²SCAN+rVV10": 6.13, "PBE0-D3(BJ)": 8.19}}, "before the top": {"distances_Å": {"M–X": 1.63, "M–Y": 5.01, "Y–H": 0.74, "X–H": 5.5}, "Bader_charges": {"M": 3.26, "X": -1.63, "Y": 0.0, "H": 0.0}, "Y's_neighbours_Å": "H 0.74", "gap_at_Γ_eV": {"r²SCAN+rVV10": 6.2, "PBE0-D3(BJ)": 8.26}}, "top": {"distances_Å": {"M–X": 1.8, "M–Y": 1.63, "Y–H": 1.19, "X–H": 1.1}, "Bader_charges": {"M": 3.21, "X": -1.55, "Y": -0.61, "H": 0.59}, "gap_at_Γ_eV": {"r²SCAN+rVV10": 5.24, "PBE0-D3(BJ)": 7.08}}, "products": {"distances_Å": {"M–X": 2.92, "M–Y": 1.46, "Y–H": 2.2, "X–H": 0.97}, "Bader_charges": {"M": 3.12, "X": -1.5, "Y": -0.65, "H": 0.68}, "Y's_neighbours_Å": "Si 1.46", "gap_at_Γ_eV": {"r²SCAN+rVV10": 5.96, "PBE0-D3(BJ)": 7.93}}, "atoms_about_M_at_the_top_Å": "Si(M) 0.00 0.00 0.00; H(Y) 1.41 -0.71 -0.42; O 0.65 0.41 1.45; O 0.22 1.08 -1.23; O -1.61 0.28 0.39; O(X) -0.39 -1.70 -0.46; H(H) 0.70 -1.65 -0.60; Si 1.36 1.85 1.66; Si -1.70 -2.69 -0.67; O -2.90 -1.97 0.10; O -0.09 -1.42 -3.32; O 2.98 -1.26 1.80; O 3.39 -1.96 -0.74; O 1.68 -3.50 1.39; O -2.01 -2.94 -2.21; Si 4.05 -1.25 0.55; O -1.30 -4.12 -0.09", "rates": {"25 °C": {"log10_prefactor_per_s": 12.0, "log10_rate_once_there_per_s": -33.4, "log10_rate_at_1_bar_per_s": -39.6, "its_range_over_the_methods": [-41.6, -38.8], "free_energy_of_reaction_eV": 2.32}, "400 °C": {"log10_prefactor_per_s": 12.0, "log10_rate_once_there_per_s": -8.1, "log10_rate_at_1_bar_per_s": -13.9, "its_range_over_the_methods": [-14.8, -13.6], "free_energy_of_reaction_eV": 2.79}, "900 °C": {"log10_prefactor_per_s": 11.8, "log10_rate_once_there_per_s": 0.3, "log10_rate_at_1_bar_per_s": -5.2, "its_range_over_the_methods": [-5.7, -5.0], "free_energy_of_reaction_eV": 3.42}}}, "doubts": ["Some of these results are doubtful; see the notes after them."], "notes_on_the_results": {"doubts": ["The path's stretches weren't all joined by saddles' own descents, so it may have a further hump."]}}], "run_times": ["r²SCAN+rVV10 relaxation of the film alone, in VASP, 3 runs (120 atoms): 220 to 468 s each on 16 vCPUs (AMD EPYC).", "a search for the reaction's paths with the learned potential PET-MAD and D3(BJ), 3 runs (122 atoms): 3,885 to 4,436 s each on 8 vCPUs (AMD EPYC).", "r²SCAN+rVV10 search for the saddle and its two sides, in VASP, with the learned potential PET-MAD choosing the steps, 6 runs (122 atoms): 1,844 to 3,270 s each on 16 vCPUs (AMD EPYC, Intel Xeon).", "r²SCAN+rVV10 relaxation of the products, in VASP, with the learned potential PET-MAD choosing the steps, 6 runs (122 atoms): 221 to 570 s each on 16 vCPUs (AMD EPYC).", "single points in r²SCAN+rVV10, then rev-vdW-DF2, then r²SCAN, then PBE0-D3(BJ), in VASP, 21 runs (2 to 122 atoms): 162 to 1,852 s each on 16 vCPUs (AMD EPYC, Intel Xeon).", "r²SCAN+rVV10 vibrations of the reacting atoms, by finite differences, in VASP, 24 runs (120 to 122 atoms): 488 to 1,912 s each on 16 vCPUs (AMD EPYC, Intel Xeon).", "r²SCAN+rVV10 single points with no spin, opposed spins and as a triplet, in VASP, 12 runs (122 atoms): 535 to 3,013 s each on 16 vCPUs (AMD EPYC, Intel Xeon).", "r²SCAN+rVV10 relaxation of the film once the gas is taken out, in VASP, with the learned potential PET-MAD choosing the steps, 6 runs (120 atoms): 229 to 288 s each on 16 vCPUs (AMD EPYC, Intel Xeon).", "r²SCAN+rVV10 relaxation and vibrations of the free gas, in VASP (2 atoms): 198 s on 16 vCPUs (AMD EPYC)."]}